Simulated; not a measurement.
{"step": "RuF3* → RuF2* + F*", "face": "RuAl(110)", "about": "Part of a network of reactions for the thermal atomic layer deposition of RuAl on itself. The slab was cut from the crystal at rev-vdW-DF2's lattice (a = 2.993 Å), and is 6.3 Å thick, with its lowest 50% of atoms held and Al and Ru outermost. In rev-vdW-DF2 its surface energy is 42% above that of the lowest face that was tried, (100), at chemical potentials midway between those of the film's equilibria with its two neighbouring solids. In rev-vdW-DF2's tests of this slab with Cl, CO and an adatom, a finer k-mesh than the energies' moved an energy of adsorption by up to 0.007 eV (0.4%), a wider cell (where the site was the same) by 0.01 eV (0.6%), and more held layers by 0.05 eV (2.7%), where the percentages are of those energies' mean size. The clean slab has no moment in rev-vdW-DF2, but r²SCAN+rVV10 has a magnetic state that is 1 meV an atom lower, which isn't used.", "method": "Plane-wave PAW DFT in our DFT code. rev-vdW-DF2 made the structures and vibrations, from starts that learned potentials proposed, and r²SCAN+rVV10, optB88-vdW and RPBE are single points on those structures. optB88-vdW is close kin to rev-vdW-DF2, so their agreement shows little, and RPBE has no dispersion, so it binds large fragments too weakly. A star marks what is adsorbed. Each fragment is alone in its cell on a clean face, where a film that grows is crowded and rough. Energies are electronic, with no zero-point energy unless they say so. The slab is Al32Ru32, with its lowest 32 atoms held, in a cell of 1.01 nm² by 22.5 Å, with a dipole correction. Its k-mesh is 2×2 shifted for structures and 3×3 for energies, which are extrapolated from a Gaussian smearing of 0.2 eV. Each energy had a search for lower electronic states. rev-vdW-DF2's also tested for a magnet, and the other methods have spin only where it found one. Wavenumbers are with the slab held still, so by the reduced mass the stretch of a bond to one of its atoms is too low, by up to about half where that atom is much the lighter. Reactants and products are each at their lowest found, and apart, from runs that aren't among those timed here. Atoms count as bonded within 1.22 times the sum of their covalent radii plus 0.1 Å, and hollows of different stacking aren't told apart.", "search": "The learned potential PET-MAD began 18 scans and 40 guesses with the bonds half made, and refined the lowest, which it also tried at 24 other places. Another learned potential climbed from 32 copies of the lowest tops. DFT tried 3 of the lowest paths, and a lower one may exist. Moves between sites and conformers are taken to be faster than the step. One calculator jumped between all these structures, which is the likely cause of any warning on its trajectory's energy.", "known_errors": ["Against 15 barriers of small molecules on Ru, Rh, Ir and NiAl, derived from measurements (three are those of functionals that match molecular beams, one of them RPBE), the mean absolute error was 0.41 eV (46% of the mean size) in rev-vdW-DF2, 0.50 (55%) in r²SCAN+rVV10, 0.35 (39%) in optB88-vdW and 0.16 (18%) in RPBE. On average rev-vdW-DF2 put the 7 from the gas 0.56 eV (77%) too low, the 5 splittings on the surface 0.29 eV (31%) too low and the 3 recombinations 0.28 eV (22%) too high. In rev-vdW-DF2, 29 differences between them of over 0.2 eV (0.87 on average) were 58% off, and 86% had the right sign. So rev-vdW-DF2 missed our pass mark (0.2 eV and 25%, with differences under 50% off and 85% right in sign). RPBE met it. Trends between faces are barely tested. No measured case had a halogen, a precursor or a large ligand, or was on Mo or a silicide.", "In all 26 whole reactions that were checked against tabulated enthalpies (of metal halides, carbonyls and RuO₄), all four methods put the way from the gaseous precursor to the film too far uphill, by a mean 1.6 to 1.9 eV a molecule (47% to 57% of the mean size). Their spread doesn't show this error, and how it's shared among the steps is unknown.", "A random 162 steps were searched again on PET-MAD alone, about three times as hard and from another seed. In rev-vdW-DF2 its top was over 0.1 eV lower (about 14% of a typical barrier) in 24, and that much higher in 11. Only 10 of the lower ones were converged saddles that lead to the products, and those were at most 0.5 eV lower.", "As a test of the program alone, VASP made r²SCAN+rVV10 single points on the same structures for 1099 steps of smaller fragments without spin. Its barriers differed from our DFT code's by a mean 0.004 eV (0.6% of their mean size), and by at most 0.03."], "outcome": "The top is a saddle that was converged on DFT's forces, with a negative curvature along its mode. DFT relaxations from its two sides gave the structures before and after it. Those could stop at 0.05 eV/Å, so either may be a shelf and no true minimum.", "top_above_the_reactants_eV": {"rev-vdW-DF2": 0.59, "r²SCAN+rVV10": 0.65, "optB88-vdW": 0.58, "RPBE": 0.5, "range": "0.15 eV, 26% of their mean size (0.07 eV without RPBE)"}, "reaction_energy_eV": {"rev-vdW-DF2": -0.23, "r²SCAN+rVV10": -0.15, "optB88-vdW": -0.28, "RPBE": -0.05, "range": "0.23 eV, 130% of their mean size (0.13 eV without RPBE)", "signs": "agree"}, "rates": {"about": "By transition-state theory, at kT/h over the highest in free energy of the top and the two sides, with no tunnelling, diffusion or count of equivalent paths. Where two fragments meet, a constant is per site, and is to be multiplied by both coverages. The adsorbate's atoms vibrate harmonically on a rigid slab, with imaginary modes and those under 50 cm⁻¹ raised to that, which understates the entropy of what is loosely bound.", "°C": [200, 300, 400], "forward": {"rev-vdW-DF2_zero_point_change_to_the_top_eV": -0.05, "rev-vdW-DF2_prefactor_over_the_top_at_300_°C_per_s": "4.8e+13", "log10_rate_constant_per_s": {"rev-vdW-DF2": [7.8, 8.9, 9.6], "r²SCAN+rVV10": [7.2, 8.4, 9.2], "optB88-vdW": [7.9, 9.0, 9.7], "RPBE": [8.8, 9.7, 10.4], "range": [1.6, 1.3, 1.2], "range_without_RPBE": [0.7, 0.6, 0.5]}}, "backward": {"rev-vdW-DF2_zero_point_change_to_the_top_eV": -0.02, "rev-vdW-DF2_prefactor_over_the_top_at_300_°C_per_s": "3.5e+13", "log10_rate_constant_per_s": {"rev-vdW-DF2": [5.0, 6.5, 7.6], "r²SCAN+rVV10": [5.3, 6.7, 7.8], "optB88-vdW": [4.6, 6.2, 7.3], "RPBE": [7.9, 8.9, 9.7], "range": [3.3, 2.7, 2.4], "range_without_RPBE": [0.7, 0.5, 0.5]}}}, "in_rev-vdW-DF2": {"apart": {"RuF3*": "Ru to 2 Al and 2 Ru; F to 1 Al (×2)", "RuF2*": "Ru to 2 Al and 2 Ru; F to 1 Al (×2)", "F*": "F to 2 Al"}, "along_the_path": {"before": {"eV_against_the_top_on_the_structures_mesh": -0.59, "parting_Ru1–F2_Å": 2.07, "bonded": "Ru to 2 Al and 2 Ru; F to 1 Al (×2)"}, "top": {"eV_against_the_top_on_the_structures_mesh": 0.0, "parting_Ru1–F2_Å": 2.8, "bonded": "Ru to 2 Al and 2 Ru; F to 1 Al (×2)"}, "after": {"eV_against_the_top_on_the_structures_mesh": -0.6, "parting_Ru1–F2_Å": 3.11, "bonded": "Ru to 2 Al and 2 Ru; F to 1 Al and 1 Ru (×2)"}}, "at_the_top": {"bonds_to_the_slab_Å": {"Ru1–Ru(s)": [2.35, 2.4], "Ru1–Al(s)": [2.73, 2.81], "F2–Al(s)": [1.76], "F4–Al(s)": [1.82]}, "own_bonds_Å": {"Ru1–F3": 1.88, "Ru1–F4": 2.14}, "bader_charge_e": -1.62, "bader_charges_e": {"Ru1": 0.57, "F2": -0.84, "F3": -0.56, "F4": -0.79}, "work_function_eV": {"clean": 4.91, "with_it": 5.93}, "d_band_centre_of_the_bonded_atoms_when_clean_eV": -0.83, "moment_of_the_cell_μB": 1.08, "largest_move_of_a_slab_atom_Å": 0.24, "wavenumbers_cm-1": "201i 60 70 72 108 113 145 178 207 402 469 604", "structure_Å": "Ru1 0.00 0.00 1.78; F2 -2.45 1.34 1.69; F3 -0.24 0.15 3.64; F4 1.77 -1.19 2.00; Al(s) 1.85 -1.22 0.18; Al(s) -1.77 1.36 0.07; Ru(s) 0.85 1.32 -0.04; Ru(s) -0.89 -1.17 -0.06"}}, "notes": ["Past the top further bonds part, to give RuF* + 2 F*, so the path doesn't end at the equation's products, and any backward rate follows only from detailed balance."], "doubts": ["Some of these results are doubtful; see the notes after them."], "notes_on_the_results": {"doubts": ["The top has a moment, but r²SCAN+rVV10 would make the whole slab a magnet. So that method ran without spin, and its energy includes rev-vdW-DF2's change with spin, of -0.04 eV."]}, "run_times": ["a search for a fragment's poses with the learned potential PET-MAD (68 atoms): 367 s on 16 vCPUs (AMD EPYC).", "a search for a step's saddles with the learned potential PET-MAD (68 atoms): 732 s on 16 vCPUs (Intel Xeon).", "rev-vdW-DF2 search for a saddle and its ends in our DFT code, with the learned potential PET-MAD choosing the steps, 2 runs (68 atoms): 499 to 3,996 s each on 16 vCPUs (AMD EPYC, Intel Xeon).", "rev-vdW-DF2 relaxation of a slab in our DFT code (64 atoms): 22 s on 16 vCPUs (AMD EPYC).", "rev-vdW-DF2 single point on a slab in our DFT code, with a search for lower electronic states, 4 runs (64 to 68 atoms): 21 to 566 s each on 16 vCPUs (AMD EPYC, Intel Xeon).", "r²SCAN+rVV10 single point on a slab in our DFT code, with a search for lower electronic states, 2 runs (64 to 68 atoms): 60 to 222 s each on 16 vCPUs (AMD EPYC, Intel Xeon).", "optB88-vdW single point on a slab in our DFT code, with a search for lower electronic states, 2 runs (64 to 68 atoms): 61 to 307 s each on 16 vCPUs (Intel Xeon).", "RPBE single point on a slab in our DFT code, with a search for lower electronic states, 2 runs (64 to 68 atoms): 22 to 224 s each on 16 vCPUs (Intel Xeon).", "searches for saddles and their ends with a learned potential, and not DFT (68 atoms): 19 s on one shared H100.", "rev-vdW-DF2 force constants of an adsorbate by finite differences in our DFT code (68 atoms): 292 s on 16 vCPUs (AMD EPYC)."]}